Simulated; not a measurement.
{"formula": "Li2O", "space_group": "Fm-3m", "property": "point defect", "of": {"defect": "O vacancy"}, "method": {"name": "DD-RSH-CAM supercell at one k-point, with the atoms held where r²SCAN left them after a search in PBEsol, and corrected for its size", "program": "VASP 6.6.1, with our DFT code for the band gap and the permittivities, and pydefect 0.10.1 for the correction", "known_error": "Seven anion vacancies' levels were 0.2 eV from measured ones on average."}, "notes": ["Charges from +2 to 0 were calculated, in a supercell of 81 atoms whose images lie 9.7 Å apart. There, at one mean-value k-point, away from Γ, VASP relaxed six defect structures with PBEsol, and then, with r²SCAN, the best at each charge that the defect held. A relaxation stops, often at its first step in the second functional, once it is predicted to gain under 4 meV more in the first or 8 meV in the second, and that gain is counted. One that runs out of steps may have up to 50 meV left. The size correction (after Kumagai and Oba) uses a static permittivity of 7.0.", "In our tests on nine oxides of Zn, Cd or main-group metals, DD-RSH-CAM's gap was always wider than the measured one, by 0.7 eV on average. So this gap may be too wide, and levels may lie nearer one edge or both than is given.", "The remaining notes are on the crystal's structure and ground state.", "The gap in r²SCAN is typically 20 to 30% too narrow, by our tests."], "caution": "Some of these results are doubtful; see the notes after them.", "values": {"host_band_gap_eV": 9.12, "stable_charges": [2, 1, 0], "further_charges_may_be_stable": true, "transition_levels": [{"charges": "+2/+1", "above_valence_band_eV": 3.77, "below_conduction_band_eV": 5.35}, {"charges": "+1/0", "above_valence_band_eV": 5.38, "below_conduction_band_eV": 3.74}]}, "structure": {"cell": {"a": 4.573}, "sites": [["Li", "8c", 0.25, 0.25, 0.25], ["O", "4a", 0, 0, 0]], "relaxed_in": "r²SCAN", "starting_structure": "a measured one from the Crystallography Open Database"}, "ground_state": {"method": "r²SCAN", "program": "our DFT code", "energy_above_hull_meV_per_atom": 0, "magnetic_order": "none"}, "notes_on_the_results": {"notes": ["VASP then ran DD-RSH-CAM on three of the defect's structures and on the perfect cell, with the atoms held. Those are the states that were stable in r²SCAN or might become so, and the hybrid hasn't tested any other charge. The valence-band top is the perfect cell's highest level, moved by r²SCAN's step from its k-point to the true top, and the gap of 9.1 eV is DD-RSH-CAM's by our DFT code. DD-RSH-CAM's share of exact exchange falls from 100% at short range to 37% at long range, which is the inverse of the crystal's electronic permittivity, and is half way between at 0.4 Å.", "As the Fermi level rises through the gap, the defect's charge goes from +2 to +1, then 0. (+2/+1) lies 3.77 eV above the valence-band top and 5.35 eV below the conduction-band bottom. (+1/0) lies 5.38 eV above the valence-band top and 3.74 eV below the conduction-band bottom. No negative state was found to be stable in the gap.", "Counting from the valence-band top, the study from r²SCAN's energies, in HSE06's gap of 6.7 eV, has (+2/+1) at 2.12 eV; (+1/0) at 3.79 eV. That puts (+2/+1) 4.54 eV and (+1/0) 2.87 eV below HSE06's conduction-band bottom.", "At a charge of +2, its 8 nearest Li (at first 1.98 Å away) move about 0.3 Å outwards. At a charge of +1, with one unpaired electron, its 8 nearest Li (at first 1.98 Å away) move about 0.15 Å outwards. At a charge of 0, its 8 nearest Li (at first 1.98 Å away) move about 0.1 Å outwards.", "No run was made at a negative charge, since the search stops where PBEsol shows no level of the defect's own for more electrons, so such a state isn't ruled out."]}, "run_times": {"this_property": ["Our DFT code, r²SCAN DFPT permittivity and Born charges with their ground state (3 atoms, 7×7×7 k-mesh): 1 s on 4 vCPUs (AMD EPYC).", "Our DFT code, RPA@r²SCAN dielectric matrix at one q-point with its ground state (3 atoms, 16 k-points, 215 empty bands, 150 eV screening cutoff): 3 s on 4 vCPUs (Intel Xeon).", "Our DFT code, DD-RSH-CAM single point (3 atoms, 6×6×6 k-mesh): 7 s on 16 vCPUs (Intel Xeon).", "Our DFT code, DD-RSH-CAM's screened stand-in single point with band energies (3 atoms, 6×6×6 k-mesh, bands at 1 k-point): 3 s on 16 vCPUs (Intel Xeon).", "Our DFT code, r²SCAN single point (3 atoms, 7×7×7 k-mesh): 1 s on 4 vCPUs (AMD EPYC).", "Our DFT code, HSE06 single point with band energies (3 atoms, 6×6×6 k-mesh, bands at 1 k-point): 3 s on 16 vCPUs (Intel Xeon).", "Our DFT code, r²SCAN single point with band energies (3 atoms, 9×9×9 k-mesh, bands at 4 k-points): 1 s on 4 vCPUs (AMD EPYC).", "Our DFT code, r²SCAN DFPT Γ-point phonons, permittivity and Born charges with their ground state (3 atoms, 7×7×7 k-mesh): 3 s on 4 vCPUs (AMD EPYC).", "pydefect, finite-size charge corrections, 8 runs: 2 to 3 s each on 4 vCPUs, summing to 20 s.", "Its runs, timed or not, include those on the perfect crystal, and the semilocal search for the defect's structures."]}}